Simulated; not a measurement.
{"formula": "C4H14I6N2Pb", "space_group": "P2_1/c", "property": "orbital make-up of the electronic states", "method": {"name": "r²SCAN+rVV10, with Löwdin's projections of the states", "program": "our DFT code", "known_error": "In our tests on 61 crystals, our DFT code and VASP agreed within 0.05 eV on a centre and 1 point on a share nine times in ten, but another choice of orbitals often changes a share by 10 to 60% of itself, and typically moves a centre by 0.1 eV, or by 0.3 for an early metal's d and 0.7 for a metal's p."}, "notes": ["Our DFT code projects the states on free atoms' orbitals, made orthogonal by Löwdin's method, and our own script averages over energy, so counts and shares are approximate.", "A shell's centre is the mean energy of the middle 80% of its filled states, over all its element's atoms, and its marks are the means around their 10% and 90% points. Its count includes its share of the bonds, so a formally empty shell has one too.", "Energies are from the valence-band top, and states are counted down to −12 eV, or −17 for Pb 6s. A shell may have gaps between its marks, so its centre is a mean and needn't be a level. Weight in a distant band can pull a mark far out, and the centre too.", "The shares of the highest filled and the lowest empty state are means over any states that are degenerate with them. Those within 0.3 eV can differ, since a flatter band nearby can outweigh that state.", "The rest of the states lies in shells that aren't named, such as most elements' outer s, or in no orbital, as between the atoms.", "These states are calculated without spin–orbit coupling, which would split I 5p and Pb 6p.", "The remaining notes are on the crystal's structure and ground state.", "Without spin–orbit coupling, the gap in r²SCAN+rVV10 of a halide of Tl or Pb is typically about 10% too narrow.", "With spin–orbit coupling a gap in r²SCAN+rVV10 is usually too narrow, so it needn't be nearer the real one than the gap without."], "caution": "Some of these results are doubtful; see the notes after them.", "structure": {"cell": {"a": 12.493, "b": 8.805, "c": 8.626, "beta": 97.93}, "sites": [["N", "4e", 0.2086, 0.0255, 0.6162], ["H", "4e", 0.1462, 0.5437, 0.0691], ["H", "4e", 0.1948, 0.1342, 0.5719], ["H", "4e", 0.2093, 0.0336, 0.7362], ["H", "4e", 0.2844, 0.7315, 0.6287], ["H", "4e", 0.3069, 0.5437, 0.951], ["H", "4e", 0.3554, 0.6643, 0.2895], ["H", "4e", 0.3744, 0.0569, 0.6139], ["Pb", "2a", 0, 0, 0], ["C", "4e", 0.3149, 0.5313, 0.078], ["C", "4e", 0.3431, 0.6788, 0.1628], ["I", "4e", 0.0557, 0.6981, 0.8155], ["I", "4e", 0.2484, 0.0932, 0.0279], ["I", "4e", 0.4941, 0.7375, 0.6033]], "relaxed_in": "r²SCAN+rVV10", "starting_structure": "a measured one from the Crystallography Open Database"}, "values": {"filled_shells": {"N 2p": {"electrons_per_atom": 3.7, "centre_eV": -8.65, "lower_mark_eV": -10.0, "upper_mark_eV": -5.8}, "H 1s": {"electrons_per_atom": 0.6, "centre_eV": -6.79, "lower_mark_eV": -10.3, "upper_mark_eV": -3.8}, "Pb 6s": {"electrons_per_atom": 2.0, "centre_eV": -6.99, "lower_mark_eV": -9.1, "upper_mark_eV": -1.6}, "Pb 6p": {"electrons_per_atom": 1.6, "centre_eV": -3.15, "lower_mark_eV": -10.6, "upper_mark_eV": -1.7}, "C 2p": {"electrons_per_atom": 3.0, "centre_eV": -5.72, "lower_mark_eV": -9.1, "upper_mark_eV": -3.6}, "I 5p": {"electrons_per_atom": 5.3, "centre_eV": -1.37, "lower_mark_eV": -3.1, "upper_mark_eV": -0.6}}, "shares_within_0.3_eV_of_the_valence_band_top_percent": {"I 5p": 82, "Pb 6s": 14, "C 2p": 1, "Pb 6p": 1, "H 1s": 1, "the rest": 1}, "shares_within_0.3_eV_of_the_conduction_band_bottom_percent": {"Pb 6p": 75, "I 5p": 11, "H 1s": 1, "C 2p": 1, "the rest": 13}, "shares_of_the_highest_filled_state_percent": {"I 5p": 80, "Pb 6s": 18, "C 2p": 1, "the rest": 1}, "shares_of_the_lowest_empty_state_percent": {"Pb 6p": 78, "I 5p": 7, "C 2p": 1, "H 1s": 1, "the rest": 13}}, "ground_state": {"method": "r²SCAN+rVV10", "program": "our DFT code", "energy_above_hull_meV_per_atom": 78, "magnetic_order": "none"}, "notes_on_the_results": {"notes": ["What a shell has below the lowest energy that is counted, as in the 2s bands of N, O and F, is left out, so its count can be short. That limit may run through a band here, so the marks and centres of H 1s and Pb 6p may depend on it.", "The remaining notes are on the crystal's structure and ground state.", "The ground state's band edges weren't searched for again with spin–orbit coupling, so its gap with that may be too wide."]}, "run_times": {"this_property": ["Our DFT code, r²SCAN+rVV10 single point with density of states (54 atoms, 3×3×3 k-mesh, 245-point k-mesh for the density of states): 2.8 min on 16 vCPUs (AMD EPYC)."]}}